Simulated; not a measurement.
{"formula": "Ni5Rh4Ir", "space_group": "C2/m", "property": "orbital make-up of the electronic states", "method": {"name": "r²SCAN, with Löwdin's projections of the states", "program": "our DFT code", "known_error": "In our tests on 61 crystals, our DFT code and VASP agreed within 0.05 eV on a centre and 1 point on a share nine times in ten, but another choice of orbitals often changes a share by 10 to 60% of itself, and typically moves a centre by 0.1 eV, or by 0.3 for an early metal's d and 0.7 for a metal's p."}, "notes": ["Our DFT code projects the states on free atoms' orbitals, made orthogonal by Löwdin's method, and our own script averages over energy, so counts and shares are approximate.", "A shell's centre is the mean energy of the middle 80% of its filled states, over all its element's atoms, and its marks are the means around their 10% and 90% points. Its count includes its share of the bonds, so a formally empty shell has one too.", "Energies are from the Fermi level, and states are counted down to −12 eV. A shell may have gaps between its marks, so its centre is a mean and needn't be a level. Weight in a distant band can pull a mark far out, and the centre too.", "Densities of states are of both spins, and are converged to about 5%, except beside narrow peaks and in dips. Those at the Fermi level are averaged over about 0.1 eV, so beside a steep edge they take in its tail.", "The rest of the states lies in shells that aren't named, such as most elements' outer s, or in no orbital, as between the atoms. Most metals' empty p shells aren't projected on, so their neighbours' counts and shares take in part of that weight.", "These states are calculated without spin–orbit coupling, which would split Ir 5d.", "The remaining notes are on the crystal's structure and ground state.", "r²SCAN can give a metal moments that are too large, or that the real one lacks, and can choose the wrong order."], "values": {"filled_shells": {"Ni 3d": {"electrons_per_atom": 8.7, "centre_eV": -2.25, "lower_mark_eV": -4.3, "upper_mark_eV": -0.7}, "Rh 4d": {"electrons_per_atom": 8.3, "centre_eV": -3.12, "lower_mark_eV": -5.5, "upper_mark_eV": -0.7}, "Ir 5d": {"electrons_per_atom": 7.9, "centre_eV": -3.64, "lower_mark_eV": -5.8, "upper_mark_eV": -0.7}}, "states_at_the_fermi_level_per_eV_per_atom": 1.05, "mean_states_per_eV_per_atom_in_ranges_from_the_fermi_level": {"−1.5 to 0 eV": 1.57, "−0.3 to 0 eV": 1.05, "0 to 0.3 eV": 1.17, "0 to 1.5 eV": 0.84}, "shares_at_the_fermi_level_percent": {"Ni 3d": 45, "Rh 4d": 38, "Ir 5d": 10, "the rest": 7}, "states_at_the_fermi_level_per_eV_per_atom_of_its_element": {"Ni 3d": 0.94, "Rh 4d": 1.01, "Ir 5d": 1.02}}, "structure": {"cell": {"a": 13.331, "b": 3.678, "c": 5.169, "beta": 101.54}, "sites": [["Ni", "2a", 0, 0, 0], ["Ni", "4i", 0.2018, 0, 0.1017], ["Ni", "4i", 0.4009, 0, 0.7033], ["Rh", "4i", 0.2005, 0, 0.6003], ["Rh", "4i", 0.4001, 0, 0.1878], ["Ir", "2c", 0, 0, 0.5]], "relaxed_in": "r²SCAN", "starting_structure": "a calculated one from the Alexandria database"}, "ground_state": {"method": "r²SCAN", "program": "our DFT code", "energy_above_hull_meV_per_atom": 39, "magnetic_order": "ferromagnetic"}, "notes_on_the_results": {"notes": ["Within 1.5 eV of the Fermi level the density of states, per eV and atom and averaged over about 0.1 eV, is highest (2.02) at the lower end of that range. Within 1.5 eV of the Fermi level it is lowest (0.32) at the upper end of that range."]}, "run_times": {"this_property": ["Our DFT code, r²SCAN single point with density of states (10 atoms, 700 k-points, 4,693-point k-mesh for the density of states, spin-polarised): 2.3 min on 16 vCPUs (AMD EPYC)."]}}